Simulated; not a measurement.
{"formula": "Cu5SnP", "space_group": "P4/mmm", "property": "relaxed structure and formation energy", "method": {"name": "r²SCAN", "program": "dft", "known_error": "On alloys and other crystals with few anions or none in our tests, it missed measured formation enthalpies by 0.05 eV per atom and volumes by 1.5% on average. Its competing phases and elements may have used any of our builds. Put on one zero, their energies agreed within 0.13 meV per atom in nine of ten, but about one magnetic run in fifty ended in another state."}, "notes": ["A learned potential took the relaxation's first steps, and DFT finished it. No distortion of lower symmetry was looked for, except any that an order of spins or orbitals brings, so the crystal may be unstable against one.", "The values with spin–orbit coupling rest on a further run, with no atom moved. All the others leave it out.", "The hull is built from a list of measured and predicted phases of these elements, in the same method. Most of those were relaxed by a learned potential and then loosely by DFT, which in a few left the potential's cell as it was.", "In our tests the cohesive energies of 22 transition metals missed by 0.4 eV per atom on average, and a compound carries its elements' errors in proportion.", "The states at the Fermi level are averaged over about 0.1 eV.", "A label such as Cu1 counts that element's sites, in the structure's order.", "The formation energy is relative to fcc Cu, grey Sn and black P (measured enthalpies usually start from red P or else from white P, which lies higher).", "Our list of phases has no other structure of this formula, so none was compared.", "r²SCAN puts grey tin, the reference for Sn, about 0.1 eV per atom too far below white tin, the metal (against the real difference in Mehl et al., arXiv:2010.07168). So a metal's formation energy can be about 0.1 eV too high for each Sn atom, as our fit to measured intermetallics also finds, with a wide scatter. That changes its energy above the hull only where elemental Sn is a competing phase."], "structure": {"cell": {"a": 3.926, "c": 6.275}, "sites": [["Cu", "1a", 0, 0, 0], ["Cu", "4i", 0, 0.5, 0.2944], ["Sn", "1c", 0.5, 0.5, 0], ["P", "1b", 0, 0, 0.5]], "relaxed_in": "r²SCAN", "before_relaxation": {"source": "a calculated one from the Open Quantum Materials Database", "space_group": "P4/mmm", "cell": {"a": 3.913, "c": 6.403}, "sites": [["Cu", "1a", 0, 0, 0], ["Cu", "4i", 0, 0.5, 0.2954], ["Sn", "1c", 0.5, 0.5, 0], ["P", "1b", 0, 0, 0.5]]}}, "values": {"formation_energy_eV_per_atom": -0.01, "energy_above_hull_meV_per_atom": 43, "cohesive_energy_eV_per_atom": 3.74, "band_gap_eV": 0.0, "states_at_fermi_level_per_eV_per_atom": 0.25, "unenhanced_sommerfeld_coefficient_mJ_per_K2_per_mol_of_atoms": 0.58, "density_g_per_cm3": 8.02, "volume_Å3_per_atom": 13.82, "magnetic_order": "none", "formation_energy_with_spin_orbit_eV_per_atom": -0.009, "band_gap_with_spin_orbit_eV": 0.0, "states_at_fermi_level_with_spin_orbit_per_eV_per_atom": 0.25, "dimensions_of_bonding": 3, "is_polar": false, "nearest_neighbours_Å": {"Cu–P": 2.35, "Cu–Cu": 2.58, "Cu–Sn": 2.7}, "neighbours": {"Cu1": "8 Cu at 2.70 Å and 4 Sn at 2.78 Å", "Cu2": "2 P at 2.35 Å, 7 Cu (1 at 2.58, 2 at 2.70 and 4 at 2.78 Å) and 2 Sn at 2.70 Å", "Sn": "12 Cu (8 at 2.70 and 4 at 2.78 Å) [cuboctahedron]", "P": "8 Cu at 2.35 Å [PCu₈ cube]"}, "shortest_distances_of_other_pairs_Å": {"Sn–Sn": 3.93}, "lowest_mixture_of_other_formulas": [{"formula": "Cu2P", "space_group": "Fm-3m", "share_of_atoms": 0.429, "formation_energy_eV_per_atom": -0.123, "structure_is_from": "Alexandria"}, {"formula": "Cu", "share_of_atoms": 0.429}, {"formula": "Sn", "share_of_atoms": 0.143}], "energy_above_that_mixture_meV_per_atom": 43}, "notes_on_the_results": {"notes": ["The relaxed crystal is itself among the listed phases, one from OQMD.", "No lower state came from starting with parallel spins."]}, "run_times": {"relaxation_and_ground_state": ["The learned potential PET-MAD, first guess at the structure, which DFT may not use (7 atoms): 13 s on 4 vCPUs (AMD EPYC).", "r²SCAN single point, 5 runs (7 atoms): from 8 s (384 k-points, light settings) to 20 s (968 k-points) on 4 vCPUs (AMD EPYC), summing to 64 s.", "r²SCAN relaxation (7 atoms, 384 k-points, 6 steps): 17 s on 4 vCPUs (AMD EPYC).", "r²SCAN single point with band energies (7 atoms, 490 k-points, bands at 209 k-points): 21 s on 4 vCPUs (AMD EPYC).", "r²SCAN single point with density of states (7 atoms, 216 k-points, 1,728-point k-mesh for the density of states): 22 s on 4 vCPUs (AMD EPYC).", "r²SCAN+SOC single point with density of states (7 atoms, 216 k-points, 1,728-point k-mesh for the density of states): 17 s on 16 vCPUs (AMD EPYC).", "Together these used 14 vCPU-minutes."]}}